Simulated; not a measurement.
{"formula": "MgNiPtO4", "space_group": "Imma", "property": "magnetic ordering temperature, exchange couplings and magnons", "method": {"name": "r²SCAN+U (U = 2.4 eV on Ni) fit to collinear orders' energies, with a classical Monte Carlo", "program": "The DFT code and UppASD 6.0.2", "known_error": "On oxides and fluorides with a U it was mostly too low, and came within a quarter of the measured ordering temperature for 7 of 9 in our first test but only 1 of 11 in a second, where it gave 0.1 to 2 times the measured one, and it was far too high for a ferromagnetic iodide."}, "notes": ["The couplings are from the energies of collinear orders, with the relaxed crystal held. 15 runs were made, in cells of up to 28 atoms. The k-meshes have 32 to 64 points.", "The magnons are from linear spin-wave theory without anisotropy.", "The Curie–Weiss temperature is much rougher than an ordering temperature, and can have the wrong sign where couplings compete.", "A coupling's neighbours are the number of such pairs that an atom of its first site has, on average.", "With the same couplings, quantum spins S would have mean-field and Curie–Weiss temperatures (S + 1)/S times as large as these classical ones.", "With a U the couplings and magnons may still be too strong. Classical spins order too low, which can hide that in the temperature.", "The values leave out spin–orbit coupling.", "The remaining notes are on the crystal's structure and ground state.", "In our tests on oxides of divalent Mn or Ni, the gap in r²SCAN with a U was mostly too narrow, by up to 1.8 eV.", "r²SCAN+U can choose the wrong magnetic order, or give one to a crystal that really has none."], "values": {"neel_temperature_K": 14, "mean_field_temperature_K": 27, "curie_weiss_temperature_K": -0.49, "model_keeps_the_order": true, "magnon_bandwidth_meV": 16, "fastest_magnon_speed_km_per_s": 2.3, "slowest_magnon_speed_km_per_s": 0.82, "mean_spins_with_what_they_induce_μB": {"Ni": 2.0}, "chief_couplings": [{"pair": "Ni–Ni", "distance_Å": 2.95, "neighbours": 2, "spins": "parallel", "J_meV": 3.03}, {"pair": "Ni–Ni", "distance_Å": 5.28, "neighbours": 4, "spins": "opposed", "J_meV": 0.02}, {"pair": "Ni–Ni", "distance_Å": 5.9, "neighbours": 2, "spins": "parallel", "J_meV": -0.98}, {"pair": "Ni–Ni", "distance_Å": 6.04, "neighbours": 4, "spins": "opposed", "J_meV": -0.72}, {"pair": "Ni–Ni", "distance_Å": 6.04, "neighbours": 4, "spins": "opposed", "J_meV": -0.19}, {"pair": "Ni–Ni", "distance_Å": 6.11, "neighbours": 2, "spins": "parallel", "J_meV": -0.36}, {"pair": "Ni–Ni", "distance_Å": 6.79, "neighbours": 4, "spins": "parallel", "J_meV": 0.01}]}, "structure": {"cell": {"a": 5.896, "b": 6.112, "c": 8.602}, "sites": [["Mg", "4e", 0, 0.25, 0.6409], ["Ni", "4c", 0.25, 0.25, 0.25], ["Pt", "4a", 0, 0, 0], ["O", "8h", 0, 0.0182, 0.2349], ["O", "8i", 0.2266, 0.25, 0.0032]], "relaxed_in": "r²SCAN+U (U = 2.4 eV on Ni)", "starting_structure": "a calculated one from the Alexandria database"}, "ground_state": {"method": "r²SCAN+U", "program": "dft", "energy_above_hull_meV_per_atom": 4, "magnetic_order": "antiferromagnetic"}, "notes_on_the_results": {"notes": ["They are fitted to E = −Σ J e·e over pairs of unit vectors, so a positive J favours parallel spins. There are 7 couplings, out to 6.8 Å, which take in those of longer bonds. The fit misses the energies by 0.02 meV per spin, where those energies span 9.7 meV per spin.", "All of one atom's couplings add up to: Ni +6.99 meV. In such a sum each counts as positive where it favours this order. In the model, parallel spins lie 3.6 meV per spin above this order, with the structure held.", "In the model this order is stable against every small turn, so no spiral, canting or other order lies lower."]}, "run_times": {"this_property": ["r²SCAN+U single point, 5 runs (spin-polarised): from 13 s (14 atoms, 4×4×4 k-mesh) to 27 s (28 atoms, 36 k-points) on 4 vCPUs (AMD EPYC), summing to 1.7 min.", "r²SCAN+U single point, 10 runs (28 atoms, 32 k-points, spin-polarised): 10 to 22 s each on 16 vCPUs (AMD EPYC), summing to 2.5 min.", "UppASD, classical Heisenberg Monte Carlo temperature scan with the model's ground state and spin waves (4 spins and 44 couplings per cell, supercells of some thousands of spins): 33 s on 16 vCPUs (AMD EPYC).", "Together these used 55 vCPU-minutes."]}}